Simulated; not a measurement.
{"formula": "C2H5LiS", "space_group": "P2_1/c", "property": "Seebeck coefficient against doping and temperature", "of": {"carriers": "holes"}, "method": {"name": "Boltzmann equation at a constant relaxation time, on HSE06's bands with spin–orbit coupling, as our own script fitted them to its levels and r²SCAN's", "program": "The DFT code and BoltzTraP2 26.3.1", "known_error": "In our only tests with gaps over 1 eV in r²SCAN, on three oxides and TiCoSb, whose gaps reach 2.2 eV, it fell short of all 14 measured coefficients, typically by a third. Our checks add no k-points between the lines that a note describes, so a value can occasionally be off by several times what they show, above all where many bands cross near an edge, as in a supercell."}, "notes": ["Each mass is that of one parabolic band with as many holes and the same conductivity or Seebeck coefficient.", "While one sign of carrier conducts, the coefficient depends on how the relaxation time changes with energy, and not on its length. The second set of values has scattering in proportion to the density of states, which in doped crystals missed measurements by more, nearly always falling short, and sometimes had the wrong sign.", "The highest power factor is sought among the dopings of 10¹⁷ to 10²¹ per cm³ that give the coefficient the carriers' own sign, and leave the Fermi level within 0.5 eV of the gap.", "Doping only moves the Fermi level in the static crystal's bands, which is crude at 10²¹ per cm³. Phonon drag and polarons are left out, and whether the crystal can be so doped or so heated isn't calculated.", "The remaining notes are on the crystal's structure and ground state.", "The gap in r²SCAN+rVV10 is typically 20 to 30% too narrow, by our tests."], "caution": "Some of these results are doubtful; see the notes after them.", "values": {"net_doping_per_cm3": [1e+18, 1e+19, 1e+20, 1e+21], "seebeck_coefficient_microvolt_per_K": {"300 K": [751, 552, 354, 156], "600 K": [784, 585, 386, 183], "900 K": [794, 595, 396, 192]}, "seebeck_coefficient_with_scattering_by_density_of_states_microvolt_per_K": {"300 K": [734, 536, 338, 145], "600 K": [784, 586, 387, 188], "900 K": [804, 606, 407, 206]}, "seebeck_coefficient_by_axis_microvolt_per_K": {"best conducting": {"300 K": [758, 559, 361, 162], "600 K": [788, 589, 390, 186], "900 K": [795, 597, 398, 193]}, "second": {"300 K": [741, 542, 344, 146], "600 K": [776, 578, 379, 176], "900 K": [789, 590, 391, 187]}, "third": {"300 K": [740, 542, 346, 171], "600 K": [812, 614, 416, 219], "900 K": [836, 637, 439, 239]}}, "conductivity_over_relaxation_time_1e18_per_ohm_m_s": {"300 K": [0.0072, 0.072, 0.71, 6.6], "600 K": [0.0052, 0.052, 0.52, 4.8], "900 K": [0.0039, 0.039, 0.39, 3.6]}, "conductivity_over_relaxation_time_by_axis_1e18_per_ohm_m_s": {"best conducting": {"300 K": [0.013, 0.13, 1.3, 12], "600 K": [0.0095, 0.095, 0.95, 8.8], "900 K": [0.0073, 0.073, 0.72, 6.7]}, "second": {"300 K": [0.0087, 0.086, 0.86, 7.6], "600 K": [0.0058, 0.058, 0.58, 5.2], "900 K": [0.0043, 0.043, 0.42, 3.8]}, "third": {"300 K": [0.00032, 0.0032, 0.031, 0.27], "600 K": [0.00026, 0.0025, 0.025, 0.24], "900 K": [0.00023, 0.0023, 0.023, 0.22]}}, "fermi_level_below_the_valence_band_top_eV": {"300 K": [-0.17, -0.11, -0.05, 0.02], "600 K": [-0.39, -0.27, -0.15, -0.02], "900 K": [-0.62, -0.44, -0.26, -0.07]}, "conductivity_mass_in_electron_masses": {"300 K": [3.9, 3.9, 3.9, 4.3], "600 K": [5.4, 5.4, 5.5, 5.9], "900 K": [7.2, 7.2, 7.2, 7.9]}, "seebeck_mass_in_electron_masses": {"300 K": [7.3, 7.3, 7.2, 6.4], "600 K": [4.7, 4.7, 4.7, 4.1], "900 K": [3.4, 3.4, 3.4, 3.0]}, "highest_power_factor_over_relaxation_time_1e10_W_per_m_K2_s": {"300 K": 16, "600 K": 16, "900 K": 13}, "doping_at_that_power_factor_per_cm3": {"300 K": 7e+20, "600 K": 9e+20, "900 K": 9e+20}, "seebeck_coefficient_at_that_power_factor_microvolt_per_K": {"300 K": 182, "600 K": 197, "900 K": 203}, "gap_of_these_bands_eV": 4.48}, "structure": {"cell": {"a": 8.008, "b": 5.092, "c": 9.616, "beta": 102.57}, "sites": [["Li", "4e", 0.0062, 0.1473, 0.4034], ["C", "4e", 0.1869, 0.6907, 0.9696], ["C", "4e", 0.3421, 0.0861, 0.8149], ["H", "4e", 0.2579, 0.7295, 0.5715], ["H", "4e", 0.2722, 0.5502, 0.9331], ["H", "4e", 0.3096, 0.2388, 0.7335], ["H", "4e", 0.4181, 0.171, 0.9126], ["H", "4e", 0.4151, 0.5675, 0.276], ["S", "4e", 0.1423, 0.5497, 0.3452]], "relaxed_in": "r²SCAN+rVV10", "starting_structure": "a measured one from the Crystallography Open Database"}, "ground_state": {"method": "r²SCAN+rVV10", "program": "dft", "energy_above_hull_meV_per_atom": 265, "magnetic_order": "none"}, "notes_on_the_results": {"notes": ["The bands are r²SCAN's, corrected by a fit to HSE06's own levels at 44 k-points. Near the edges the fit misses a point that is left out of it by about 1 meV, on average.", "The bands have a gap of 4.48 eV, against a gap of 3.67 eV in r²SCAN with spin–orbit coupling.", "Within 0.3 eV of their top, the valence bands have maxima at the zone-boundary point k = (0.5, 0.5, 0) (one valley, shared by 2 bands), at Γ (one valley, 0.05 eV lower) and at the zone-boundary point k = (0, 0, 0.5) (one valley, 0.10 eV lower). Here k is in the reciprocal axes of the conventional cell. Valleys with a barrier of under 15 meV between them count as one. Where two bands cross, the interpolation can make the crossing look like a valley.", "The sums count the calculated bands' states within 1.2 eV of the band edges, with BoltzTraP2's limit on the Fermi function's argument (fd._FD_XMAX) set to 60. For the second set, our script finds the mean squared velocity at each energy in bins of 0.005 meV, on up to eight randomly shifted k-meshes.", "BoltzTraP2 interpolated the bands from 925 k-points that symmetry leaves distinct, and misses further points near the edges by about 1 meV. The crystal's lattice planes lie up to 9.4 Å apart, so each k-point near a band edge was put on a line of 16 across the zone, at right angles to those planes. As a check, the sums were repeated with lines of half as many, and with a Fourier series that is smoother from one line to the next, each time with other random shifts. That changes the given tables of Seebeck coefficients and conductivities by 2% or less, with a coefficient's size taken as at least 86 μV/K and at most 500.", "The values without an axis are for grains of all orientations side by side. In so low a symmetry the axes are the conductivity's principal ones, which are found anew at each doping and temperature. It can conduct under 5% as well along the third as it does at best, so the coefficient there is of little use.", "The remaining notes are on the crystal's structure and ground state.", "Its volume ends 6% smaller than in the measured structure from which it began. The calculation leaves out thermal and zero-point expansion."]}, "run_times": {"this_property": ["r²SCAN single point (36 atoms, 24 k-points): 9 s on 4 vCPUs (AMD EPYC).", "r²SCAN single point (36 atoms, 100 k-points): 8 s on 16 vCPUs (AMD EPYC).", "r²SCAN single point with band energies, 3 runs (36 atoms, 24 k-points): from 8 s (bands at 44 k-points) to 12 s (bands at 79 k-points) on 16 vCPUs (AMD EPYC), summing to 28 s.", "r²SCAN+SOC single point with band energies, 5 runs (36 atoms, 24 k-points): from 10 s (bands at 6 k-points) to 48 s (bands at 108 k-points) on 16 vCPUs (AMD EPYC), summing to 2.2 min.", "Gaussian-process model of a hybrid's correction to the bands, 3 runs: 1 to 2 s each on 4 vCPUs (Intel Xeon), summing to 4 s.", "HSE06+SOC single point with band energies, 2 runs (36 atoms, 12 k-points, light settings): 87 s (bands at 17 k-points) and 2.0 min (bands at 21 k-points) on 16 vCPUs (AMD EPYC).", "r²SCAN+SOC single point with band energies, 5 runs (36 atoms, 24 k-points): from 33 s to 6.0 min (both of those: bands at 145 k-points) on 16 vCPUs (Intel Xeon), summing to 19 min.", "BoltzTraP2, band interpolation and Boltzmann transport, 3 runs (36 atoms, 11 bands): from 10 s (472 irreducible k-points) to 32 s (925 irreducible k-points) on 4 vCPUs (AMD EPYC), summing to 54 s.", "BoltzTraP2, band interpolation and search for valleys (36 atoms, 11 bands, 207 irreducible k-points): 4 s on 4 vCPUs (AMD EPYC).", "Together these used 6.7 vCPU-hours."]}}